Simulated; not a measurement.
{"formula": "Sn3GeO8", "space_group": "Immm", "property": "point defect", "of": {"defect": "interstitial O"}, "method": {"name": "HSE06 supercell at one k-point, with the atoms relaxed from where r²SCAN left them after a search in PBEsol, and corrected for its size", "program": "VASP 6.6.1, with our DFT code for the band gap and the permittivities, and pydefect 0.10.1 for the correction", "known_error": "This sort of defect wasn't checked systematically, but donors' levels deeper than 0.1 eV were 0.3 eV from measured ones on average, and anion vacancies' 0.5 eV; those tests had no relaxation in the hybrid."}, "notes": ["Charges from +2 to −2 were calculated, in a supercell of 96 atoms whose images lie 11.2 Å apart. There, at one mean-value k-point, away from Γ, VASP relaxed 31 defect structures with PBEsol, and then, with r²SCAN, the best at each charge that the defect held. A relaxation stops, often at its first step in the second functional, once it is predicted to gain under 4 meV more in the first or 8 meV in the second, and that gain is counted. One that runs out of steps may have up to 50 meV left. The size correction (after Kumagai and Oba) uses a static permittivity of 10.2 to 13.8 by axis.", "Each charge's spin was chosen in PBEsol, at a k-point that splits degenerate levels, so a higher one may be the true one. Only its likeliest places were calculated, so a lower one may have been missed. Only the nearest neighbours are listed, so longer bonds may be left out.", "The remaining notes are on the crystal's structure and ground state.", "The gap of an oxide of Zn, Cd, In or tetravalent Sn in r²SCAN is often half the real one."], "caution": "Some of these results are doubtful; see the notes after them.", "values": {"host_band_gap_eV": 2.89, "transition_levels": [{"charges": "+1/0", "above_valence_band_eV": 0.82, "below_conduction_band_eV": 2.08}], "capture_of_a_carrier": {"charge_before": 1, "captures": "electron", "zero_phonon_line_eV": 2.08, "relaxation_energy_eV": 1.55, "mean_phonon_energy_meV": 91, "huang_rhys_factor": 17.2, "classical_barrier_to_nonradiative_capture_eV": 0.04, "emission_peak_if_radiative_eV": null, "emission_width_at_300_K_eV": null}}, "structure": {"cell": {"a": 6.239, "b": 6.609, "c": 6.627}, "sites": [["Sn", "2a", 0, 0, 0], ["Sn", "4f", 0.2494, 0.5, 0], ["Ge", "2b", 0, 0.5, 0.5], ["O", "4g", 0, 0.3028, 0], ["O", "4h", 0, 0.2028, 0.5], ["O", "8m", 0.2675, 0, 0.1874]], "relaxed_in": "r²SCAN", "starting_structure": "an ordered model of a disordered alloy, made by putting other elements into a structure from the Materials Project or the Crystallography Open Database and relaxing it with the learned potential PET-OMat"}, "ground_state": {"method": "r²SCAN", "program": "our DFT code", "energy_above_hull_meV_per_atom": 35, "magnetic_order": "none"}, "notes_on_the_results": {"notes": ["VASP then relaxed the perfect cell and five of the defect's structures in HSE06, on the same lattice. The perfect cell's atoms moved by up to 0.01 Å, which gained 0.01 eV, and the defect's structures were given the same moves beforehand. The valence-band top is the perfect cell's highest level, moved by r²SCAN's step from its k-point to the true top. The gap of 2.89 eV is HSE06's by our DFT code on r²SCAN's structure, plus the 0.02 eV by which relaxing widened it at the cell's k-point. These values leave out spin–orbit coupling, which hardly changes the ground state's gap.", "With r²SCAN, VASP also ran the states that are stable or nearly so in a larger supercell, of 252 atoms whose images lie 14.6 Å apart, but at a charge of +2, a carrier that was held in the first cell didn't stay localised there. So they all keep the first cell's energies, of which that state's is less sure than usual.", "As the Fermi level rises through the gap, the defect's charge goes from +1 to 0. (+1/0) lies 0.82 eV above the valence-band top and 2.08 eV below the conduction-band bottom. No negative state was found to be stable in the gap (though the crossing (0/−2) lies only 0.28 eV inside the conduction band).", "Counting from the valence-band top, the study from r²SCAN's energies, in HSE06's gap of 2.87 eV on r²SCAN's structure, has (+1/0) at 0.80 eV.", "At a charge of 0, it has 1 O at 1.44 Å, and one O atom has moved 0.7 Å away from it. At a charge of +1, with one unpaired electron and 87% of the atoms' spin on two O, it has 1 O at 1.31 Å, and one O atom has moved 0.7 Å away from it.", "At a charge of +2 it can rearrange, but the best such structure that was found misses being stable by 0.15 eV where it comes nearest: it has 2 O at 1.41 to 1.44 Å.", "The defect's own relaxation in HSE06 gained 1.13 eV at +2, 0.16 eV at +1, 0.05 eV at 0, 0.03 eV at −1 and 0.04 eV at −2.", "At a charge of +1 the defect can capture an electron from the conduction-band bottom, which frees 2.08 eV. The atoms then move, by 3.1 amu^½ Å in mass-weighted distance, and give 1.55 eV to phonons, so the emission peaks at 0.52 eV. Of that relaxation, 0.32 eV is the correction for the cell's size, mostly for the ions' polarisation beyond it. The motion and its forces are only those within the cell. By the forces that set off that motion, the phonons' mean energy is 91 meV, and so the Huang–Rhys factor is 17. That makes the band 0.88 eV wide at half its height in the cold, and 0.91 eV at 300 K. The two states' parabolas cross 0.04 eV up, which is the classical barrier to capture without light. Any error in HSE06's gap passes into these energies. Stiff modes rule the phonons' mean energy, so the Huang–Rhys factor is a lower bound. By these energies so much of what the capture frees goes to phonons that it would hardly give light, so its peak and width are only for information. In our one test, HSE06 put the emission of C in GaN 0.6 eV too low.", "HSE06 often makes so wide a gap too narrow, by a few tenths of an eV or, in the widest, by over 2 eV, so levels may lie further from one edge or both than is given, and one just inside the true gap may be missed."]}, "run_times": {"this_property": ["Our DFT code, r²SCAN single point (12 atoms, 4×4×4 k-mesh): 4 s on 4 vCPUs (AMD EPYC).", "Our DFT code, HSE06 single point (12 atoms, 4×4×4 k-mesh): 16 s on 16 vCPUs (AMD EPYC).", "Our DFT code, r²SCAN single point with band energies (12 atoms, 5×5×5 k-mesh, bands at 4 k-points): 7 s on 4 vCPUs (AMD EPYC).", "Our DFT code, r²SCAN DFPT Γ-point phonons, permittivity and Born charges with their ground state (12 atoms, 108 k-points, further k-points of its own for the field's response): 29 s on 16 vCPUs (AMD EPYC).", "pydefect, finite-size charge corrections, 33 runs: 2 to 3 s each on 4 vCPUs, summing to 69 s.", "Its runs, timed or not, include those on the perfect crystal, and the semilocal search for the defect's structures."]}}